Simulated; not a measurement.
{"formula": "FrPaCl6", "space_group": "R-3m", "property": "refractive index and optical absorption", "method": {"name": "r²SCAN+rVV10 by independent particles, moved to HSE06's gap, without excitons, local fields, phonons or spin–orbit coupling", "program": "dft", "known_error": "In our tests on 54 crystals with direct gaps over 1.2 eV, it missed the refractive index measured below the gap by 3% on average, while Abbe numbers were about a quarter too high, and absorption near the edge was often only half the measured."}, "notes": ["If p, d or f levels of Pa form a band edge, spin–orbit coupling mixes them, which can brighten a weak or forbidden transition, though not one that parity forbids. r²SCAN+rVV10 misplaces the f levels of Pa, so the transitions from or to them are unreliable.", "The onsets share the error of HSE06's gap. In our three tests on gaps that end in an empty f level, HSE06 without spin–orbit coupling lay 0 to 1.1 eV above the measured optical gap.", "Coordinates of k are in the reciprocal axes of the conventional cell.", "The remaining notes are on the crystal's structure and ground state.", "Nearly all the compounds of Fr from which the hull is built are copies of like elements' compounds, so a missing competing phase is likelier than usual.", "Few compounds of Pa have been made, so a missing competing phase is likelier than usual.", "Where empty 5f levels set the gap, that in r²SCAN+rVV10 can be far narrower than a hybrid functional's, and we haven't tested it against measurement.", "With spin–orbit coupling a gap in r²SCAN+rVV10 is usually too narrow, so it needn't be nearer the real one than the gap without."], "caution": "Some of these results are doubtful; see the notes after them.", "structure": {"cell": {"a": 7.066, "c": 19.348}, "sites": [["Fr", "3a", 0, 0, 0], ["Pa", "3b", 0, 0, 0.5], ["Cl", "18h", 0.1693, 0.8307, 0.4235]], "relaxed_in": "r²SCAN+rVV10", "starting_structure": "a guess, made by putting other elements into another crystal's structure, with its cell estimated from like compounds, by learned potentials and a fit to DFT's volumes"}, "values": {"refractive_index_at_long_wavelengths": 1.74, "electronic_permittivity": 3.04, "refractive_index_at_589_nm": 1.78, "birefringence_at_long_wavelengths": 0.001, "birefringence_at_589_nm": 0.001, "abbe_number": 27, "onset_of_direct_absorption_at_1_per_μm_eV": 4.47, "onset_above_band_gap_eV": 0.29, "onset_of_direct_absorption_at_10_per_μm_eV": 4.53, "direct_absorption_at_589_nm_per_μm": 0, "efficiency_of_an_ideal_solar_cell_0.5_μm_thick_by_direct_absorption_percent": 0.0}, "ground_state": {"method": "r²SCAN+rVV10", "program": "dft", "energy_above_hull_meV_per_atom": 0, "magnetic_order": "none"}, "notes_on_the_results": {"notes": ["Every transition is moved up by 1.33 eV, which makes the least direct gap 4.18 eV, as in HSE06. That is also its band gap.", "The transition across r²SCAN+rVV10's least direct gap, at the zone-boundary point k = (0, 0, 1.5), is forbidden or nearly so: its Kane energy 2|p|²/m is under 0.01 eV. No transition at that point up to 3.0 eV higher has a mean Kane energy of 1 eV.", "Up to 11 eV, the mean ε₂, smoothed by 0.1 eV, has 5 peaks, of which the lowest in energy and the most prominent are 2.1 at 4.7 eV, 1.9 at 5.3 eV, 1.3 at 6.0 eV and 3.6 at 7.9 eV.", "Spin–orbit coupling, which is left out, narrows the least direct gap by 0.19 eV, and may move the onsets by as much."]}, "run_times": {"this_property": ["HSE06 single point with band energies (8 atoms, 50 k-points, bands at 2 k-points): 67 s on 16 vCPUs (AMD EPYC).", "r²SCAN+rVV10 single point with independent-particle optics, 2 runs (8 atoms, 4×4×4 k-mesh): 47 s (1 k-point for the optics, 32 empty bands) and 6.2 min (60 empty bands, k·p interpolation between the k-points) on 4 vCPUs (Intel Xeon).", "Together these used 46 vCPU-minutes."]}}